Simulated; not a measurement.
{"formula": "La3Ir3Sb4", "space_group": "I-43d", "property": "relaxed structure and formation energy", "method": {"name": "r²SCAN", "program": "dft", "known_error": "On compounds other than oxides and halides in our tests, it missed measured formation enthalpies by 0.06 eV per atom and volumes by 1.6% on average. Its competing phases and elements may have used any of our builds. Put on one zero, their energies agreed within 0.13 meV per atom in nine of ten, but about one magnetic run in fifty ended in another state."}, "notes": ["A learned potential took the relaxation's first steps, and DFT finished it. No distortion of lower symmetry was looked for, except any that an order of spins or orbitals brings, so the crystal may be unstable against one.", "The values with spin–orbit coupling rest on a further run, with no atom moved. All the others leave it out.", "The hull is built from a list of measured and predicted phases of these elements, in the same method. Most of those were relaxed by a learned potential and then loosely by DFT, which in a few left the potential's cell as it was.", "In our tests the cohesive energies of 22 transition metals missed by 0.4 eV per atom on average, and a compound carries its elements' errors in proportion.", "The states at the Fermi level are averaged over about 0.1 eV.", "The formation energy is relative to double hcp La, fcc Ir and rhombohedral Sb.", "Our list of phases has no other structure of this formula, so none was compared."], "structure": {"cell": {"a": 9.978}, "sites": [["La", "12a", 0.375, 0, 0.25], ["Ir", "12b", 0.875, 0, 0.25], ["Sb", "16c", 0.0759, 0.0759, 0.0759]], "relaxed_in": "r²SCAN", "before_relaxation": {"source": "a calculated one from the Alexandria database", "space_group": "I-43d", "cell": {"a": 9.993}, "sites": [["La", "12a", 0.375, 0, 0.25], ["Ir", "12b", 0.875, 0, 0.25], ["Sb", "16c", 0.0777, 0.0777, 0.0777]]}}, "values": {"formation_energy_eV_per_atom": -0.892, "energy_above_hull_meV_per_atom": 113, "cohesive_energy_eV_per_atom": 5.23, "band_gap_eV": 0.0, "states_at_fermi_level_per_eV_per_atom": 0.7, "unenhanced_sommerfeld_coefficient_mJ_per_K2_per_mol_of_atoms": 1.64, "density_g_per_cm3": 9.9, "volume_Å3_per_atom": 24.84, "magnetic_order": "none", "formation_energy_with_spin_orbit_eV_per_atom": -0.882, "band_gap_with_spin_orbit_eV": 0.0, "states_at_fermi_level_with_spin_orbit_per_eV_per_atom": 0.81, "dimensions_of_bonding": 3, "is_polar": false, "nearest_neighbours_Å": {"Ir–Sb": 2.76, "La–Ir": 3.06}, "neighbours": {"La": "4 Ir at 3.06 Å and 8 Sb (4 at 3.37 and 4 at 3.54 Å)", "Ir": "4 Sb at 2.76 Å and 4 La at 3.06 Å", "Sb": "3 Ir at 2.76 Å and 6 La (3 at 3.37 and 3 at 3.54 Å)"}, "shortest_distances_of_other_pairs_Å": {"Sb–Sb": 3.79}, "lowest_mixture_of_other_formulas": [{"formula": "La2Ir3Sb4", "space_group": "Pnma", "share_of_atoms": 0.643, "formation_energy_eV_per_atom": -0.86, "structure_is_from": "the Materials Project"}, {"formula": "LaSb", "space_group": "Fm-3m", "share_of_atoms": 0.229, "formation_energy_eV_per_atom": -1.534, "structure_is_from": "the Materials Project"}, {"formula": "LaIr2", "space_group": "Fd-3m", "share_of_atoms": 0.129, "formation_energy_eV_per_atom": -0.781, "structure_is_from": "the Materials Project"}], "energy_above_that_mixture_meV_per_atom": 113}, "notes_on_the_results": {"notes": ["No lower state came from starting with parallel or opposed spins."]}, "run_times": {"relaxation_and_ground_state": ["The learned potential PET-MAD, first guess at the structure, which DFT may not use (20 atoms): 22 s on 4 vCPUs (AMD EPYC).", "r²SCAN single point, 7 runs (20 atoms): from 22 s (4×4×4 k-mesh, light settings) to 90 s (4×4×4 k-mesh, spin-polarised, light settings) on 4 vCPUs (Intel Xeon), summing to 5.9 min.", "r²SCAN single point, 3 runs (spin-polarised, light settings): from 21 s (20 atoms, 4×4×4 k-mesh) to 85 s (40 atoms, 32 k-points) on 16 vCPUs (Intel Xeon), summing to 2.6 min.", "r²SCAN relaxation (20 atoms, 5×5×5 k-mesh, 5 steps): 19 s on 16 vCPUs (Intel Xeon).", "r²SCAN single point with band energies, 2 runs (20 atoms, 5×5×5 k-mesh, bands at 29 k-points): 30 to 40 s each on 16 vCPUs (Intel Xeon).", "r²SCAN single point with density of states (20 atoms, 32 k-points, 256-point k-mesh for the density of states): 31 s on 4 vCPUs (Intel Xeon).", "r²SCAN+SOC single point with density of states (20 atoms, 32 k-points, 256-point k-mesh for the density of states): 2.1 min on 16 vCPUs (Intel Xeon).", "Together these used 2.1 vCPU-hours."]}}